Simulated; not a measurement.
{"formula": "Pd3ZnB", "space_group": "Cc", "property": "optical response and colour of a metal", "method": {"name": "r²SCAN", "program": "dft", "known_error": "In our tests on 21 metals, its reflectance near 633 nm missed the measured one by 4 percentage points in the median, but by 19 to 28 in copper, TiN and AuAl₂, and in an earlier test by 38 in VN."}, "notes": ["The spectrum is that of independent particles, without local fields or spin–orbit coupling. The free electrons' damping isn't calculated, but taken as 0.1 eV. The transitions between bands are smeared by 0.1 eV, and their lifetimes, which would smooth peaks and dips, are left out.", "A reflectance is a flat surface's at normal incidence, and the colour is that of its mirror reflection in daylight. They and ε are means over polarisations. The film is free-standing and has that mean ε, and the sunlight is AM1.5G. The sphere is far smaller than the wavelength, and a value for a range is a mean over photon energy.", "The lowest plasmon is taken as the first energy at which ε₁ rises through zero with an ε₂ under 2, or under 5 if that zero is sharp."], "structure": {"cell": {"a": 9.488, "b": 5.684, "c": 5.55, "beta": 115.63}, "sites": [["Pd", "4a", 0, 0.0648, 0], ["Pd", "4a", 0.0294, 0.4242, 0.6676], ["Pd", "4a", 0.2794, 0.1937, 0.6303], ["Zn", "4a", 0.2619, 0.2856, 0.1009], ["B", "4a", 0.0448, 0.251, 0.3462]], "relaxed_in": "r²SCAN", "starting_structure": "a calculated one from the Open Quantum Materials Database"}, "values": {"unscreened_plasma_energy_of_free_electrons_eV": 4.24, "least_unscreened_plasma_energy_over_polarisations_eV": 3.74, "polarisation_of_plasmon_and_onset": "in the direction in which the crystal conducts best", "lowest_plasmon_eV": null, "interband_onset_eV": null, "reflectance_percent": {"450 nm": 47, "550 nm": 49, "633 nm": 50, "650 nm": 51}, "permittivity_at_633_nm": {"ε1": -0.72, "ε2": 15}, "interband_ε2": {"0.5 eV": 49, "0.75 eV": 37, "1 eV": 36, "1.25 eV": 27, "1.5 eV": 21, "2 eV": 15, "3 eV": 12, "5 eV": 6.8}, "plasmonic_quality_−ε1/ε2_at_633_nm": 0.05, "colour_CIELAB": {"L*": 75, "a*": 1, "b*": 2, "C*": 2}, "sunlight_absorbed_by_an_opaque_piece_percent": 43, "daylight_through_a_10_nm_film_percent": 30, "width_of_hyperbolic_range_eV": 0.0, "absorption_of_a_small_sphere_in_water_um2_per_um3": {"400 to 700 nm": 18, "700 to 1350 nm": 5.9}, "mean_interband_ε2_from_800_to_2500_nm": 32}, "ground_state": {"method": "r²SCAN", "program": "dft", "energy_above_hull_meV_per_atom": 51, "magnetic_order": "none"}, "notes_on_the_results": {"notes": ["The free electrons' plasma energy is 4.24 eV (5.0 at 42° from c, 3.9 at 17° from a and 3.7 along b). The plasmon is given for light polarised in the direction in which the crystal conducts best. That polarisation's ε₁ first rises through zero at 3.94 eV, but with an ε₂ of 7.9 that is too damped to count as a plasmon. That polarisation has no plasmon up to 24 eV.", "For light polarised in the direction in which the crystal conducts best, the ε₂ of the transitions between bands is already over 1 at 0.3 eV, the lowest energy that is looked at, so no onset is given.", "At 633 nm, by axis, ε is −3.2 + 16i perpendicular to the bc plane, −1.5 + 14i along b and 2.5 + 15i along c. Depending on the polarisation, the reflectance runs from 47 to 54%, a contrast of 8 points by the unrounded values.", "The absorption of a small sphere of it in water has no strong, clear peak between 0.5 and 5 eV, but rises to 67 μm² per μm³ by 5 eV. The sphere's plasmon needs ε₁ near −3.5 and a small ε₂.", "From 4.80 eV to 7.60 eV, ε₁ is negative for one polarisation and positive for another, and that is the widest of several such stretches. But to count as hyperbolic it has to be larger in size than ε₂ in both, and no such range is 0.05 eV wide. Within that stretch it comes nearest at 5.38 eV, where ε is −1.0 + 5.9i along b and 0.91 + 5.3i nearly perpendicular to the bc plane."]}, "run_times": {"this_property": ["r²SCAN single point with independent-particle optics (10 atoms, 448 k-points, 143 bands, k·p interpolation between the k-points): 3.7 min on 4 vCPUs (AMD EPYC)."]}}